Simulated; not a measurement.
{"formula": "SrCd2P2", "space_group": "P-3m1", "property": "Seebeck coefficient against doping and temperature", "of": {"carriers": "electrons"}, "method": {"name": "Boltzmann equation at a constant relaxation time, on HSE06's bands with spin–orbit coupling", "program": "The DFT code and BoltzTraP2 26.3.1", "known_error": "In our only tests with gaps over 1 eV in r²SCAN, on three oxides and TiCoSb, whose gaps reach 2.2 eV, it fell short of all 14 measured coefficients, typically by a third. Our tests had bands that were fitted to HSE06's levels at fewer k-points."}, "notes": ["Each mass is that of one parabolic band with as many electrons and the same conductivity or Seebeck coefficient.", "The values without an axis are for grains of all orientations side by side.", "While one sign of carrier conducts, the coefficient depends on how the relaxation time changes with energy, and not on its length. The second set of values has scattering in proportion to the density of states, which in doped crystals missed measurements by more, nearly always falling short, and sometimes had the wrong sign.", "Doping only moves the Fermi level in the static crystal's bands, which is crude at 10²¹ per cm³. Phonon drag and polarons are left out, and whether the crystal can be so doped or so heated isn't calculated.", "The remaining notes are on the crystal's structure and ground state.", "The gap in r²SCAN is typically 20 to 30% too narrow, by our tests."], "caution": "Some of these results are doubtful; see the notes after them.", "structure": {"cell": {"a": 4.355, "c": 7.301}, "sites": [["Sr", "1a", 0, 0, 0], ["Cd", "2d", "1/3", "2/3", 0.3652], ["P", "2d", "1/3", "2/3", 0.7457]], "relaxed_in": "r²SCAN", "starting_structure": "a calculated one from the Materials Project"}, "values": {"net_doping_per_cm3": [1e+18, 1e+19, 1e+20, 1e+21], "seebeck_coefficient_microvolt_per_K": {"300 K": [-235, -96, -67, null], "600 K": [-376, -215, -132, null], "900 K": [-504, -322, -194, null]}, "seebeck_coefficient_with_scattering_by_density_of_states_microvolt_per_K": {"300 K": [-180, -31, -22, null], "600 K": [-268, -90, -12, null], "900 K": [-346, -158, -32, null]}, "seebeck_coefficient_by_axis_microvolt_per_K": {"a": {"300 K": [-239, -106, -68, null], "600 K": [-391, -230, -134, null], "900 K": [-518, -335, -198, null]}, "c": {"300 K": [-225, -68, -56, null], "600 K": [-326, -155, -110, null], "900 K": [-435, -256, -162, null]}}, "conductivity_over_relaxation_time_1e18_per_ohm_m_s": {"300 K": [0.2, 1.7, 12, null], "600 K": [0.17, 1.5, 11, null], "900 K": [0.13, 1.2, 10, null]}, "conductivity_over_relaxation_time_by_axis_1e18_per_ohm_m_s": {"a": {"300 K": [0.22, 2.0, 16, null], "600 K": [0.19, 1.8, 15, null], "900 K": [0.16, 1.6, 14, null]}, "c": {"300 K": [0.17, 1.3, 3.5, null], "600 K": [0.11, 0.88, 3.7, null], "900 K": [0.067, 0.59, 3.4, null]}}, "undoped_seebeck_coefficient_microvolt_per_K": {"900 K": -395}, "undoped_seebeck_coefficient_with_scattering_by_density_of_states_microvolt_per_K": {"900 K": -781}, "undoped_seebeck_coefficient_by_axis_microvolt_per_K": {"a": {"900 K": -479}, "c": {"900 K": -78}}, "undoped_conductivity_over_relaxation_time_1e18_per_ohm_m_s": {"900 K": 0.00052}, "undoped_conductivity_over_relaxation_time_by_axis_1e18_per_ohm_m_s": {"a": {"900 K": 0.00061}, "c": {"900 K": 0.00033}}, "undoped_carriers_of_each_sign_per_cm3": {"900 K": 2800000000000000.0}, "fermi_level_above_the_conduction_band_bottom_eV": {"300 K": [0.0, 0.11, 0.28, null], "600 K": [-0.07, 0.07, 0.26, null], "900 K": [-0.2, -0.01, 0.21, null]}, "conductivity_mass_in_electron_masses": {"300 K": [0.14, 0.16, 0.23, null], "600 K": [0.17, 0.19, 0.25, null], "900 K": [0.22, 0.23, 0.27, null]}, "seebeck_mass_in_electron_masses": {"300 K": [0.13, 0.16, 0.49, null], "600 K": [0.2, 0.25, 0.55, null], "900 K": [0.36, 0.41, 0.66, null]}, "highest_power_factor_over_relaxation_time_1e10_W_per_m_K2_s": {"300 K": 12, "600 K": 42, "900 K": 77}, "doping_at_that_power_factor_per_cm3": {"300 K": 6e+20, "600 K": 7e+20, "900 K": 9e+20}, "seebeck_coefficient_at_that_power_factor_microvolt_per_K": {"300 K": -48, "600 K": -85, "900 K": -110}, "with_a_coefficient_of_at_least_100_microvolt_per_K": {"highest_power_factor_over_relaxation_time_1e10_W_per_m_K2_s": {"300 K": 1.6, "600 K": 32}, "doping_at_that_power_factor_per_cm3": {"300 K": 9e+18, "600 K": 3e+20}, "seebeck_coefficient_at_that_power_factor_microvolt_per_K": {"300 K": -100, "600 K": -101}}, "gap_of_these_bands_eV": 1.46}, "ground_state": {"method": "r²SCAN", "program": "dft", "energy_above_hull_meV_per_atom": 0, "magnetic_order": "none"}, "notes_on_the_results": {"notes": ["HSE06's levels were calculated at every k-point. A rough fit to them, from r²SCAN's bands, served only to choose the first of those k-points.", "The bands have a gap of 1.46 eV, against a gap of 1.20 eV in r²SCAN with spin–orbit coupling.", "Within 0.3 eV of their bottom, the conduction bands have minima at Γ (one valley) and at Γ (one valley, 0.23 eV higher).", "The sums count the calculated bands' states within 1.2 eV of the band edges, with BoltzTraP2's limit on the Fermi function's argument (fd._FD_XMAX) set to 60. For the second set, our script finds the mean squared velocity at each energy in bins of 0.005 meV, on up to eight randomly shifted k-meshes.", "BoltzTraP2 interpolated the bands from 166 k-points that symmetry leaves distinct, and misses further points near the edges by about 3 meV. As a check, the sums were repeated with those further points in the interpolation, with other random shifts. That changes the given tables of Seebeck coefficients and conductivities by 5% or less, with a coefficient's size taken as at least 86 μV/K and at most 500.", "The undoped values hang on the gap, and the coefficient above all on the assumption that electrons and holes have the same relaxation time. At 900 K they hold only for a perfect crystal, since a real one's defects can outnumber so few carriers. At 300 and 600 K so few carriers cross the gap that they aren't given.", "A null Seebeck coefficient at one doping is where the Fermi level would lie over 0.5 eV beyond the gap, which wasn't calculated.", "The highest power factor is sought among the dopings of 10¹⁷ to 10²¹ per cm³ that give the coefficient the carriers' own sign, and leave the Fermi level within 0.5 eV of the gap. At 300, 600 and 900 K it is still rising at one of those limits. At 300 and 600 K its coefficient is under 100 μV/K in size, so the carriers' own conduction of heat would leave a poor thermoelectric."]}, "run_times": {"this_property": ["r²SCAN+SOC single point with band energies, 4 runs (5 atoms, 108 k-points): from 8 s (bands at 9 k-points) to 20 s (bands at 44 k-points) on 4 vCPUs (Intel Xeon), summing to 55 s.", "r²SCAN+SOC single point with band energies, 2 runs (5 atoms, 108 k-points): 6 s (bands at 61 k-points) and 14 s (bands at 93 k-points) on 16 vCPUs.", "Gaussian-process model of a hybrid's correction to the bands, 4 runs: 1 s each on 4 vCPUs (AMD EPYC), summing to 4 s.", "HSE06+SOC single point with band energies, 3 runs (5 atoms, 75 k-points, light settings): from 69 s to 2.2 min (both of those: bands at 15 k-points) on 16 vCPUs (Intel Xeon), summing to 4.7 min.", "HSE06+SOC single point with band energies, 2 runs (5 atoms, 75 k-points, light settings): 2.9 min (bands at 104 k-points) and 2.9 min (bands at 103 k-points) on 16 vCPUs (Intel Xeon).", "BoltzTraP2, band interpolation and Boltzmann transport, 2 runs (5 atoms, 7 bands): 71 s (198 irreducible k-points) and 72 s (166 irreducible k-points) on 4 vCPUs (AMD EPYC).", "BoltzTraP2, band interpolation and search for valleys (5 atoms, 7 bands, 166 irreducible k-points): 39 s on 4 vCPUs (AMD EPYC).", "Together these used 3.1 vCPU-hours."]}}